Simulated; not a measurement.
{"step": "NH* → H* + N*", "face": "ε-TaN(10-11)", "about": "Part of a network of reactions for the thermal atomic layer deposition of TaN on itself. The slab was cut from the crystal at rev-vdW-DF2's lattice (a = 5.210, c = 2.913 Å), and is 9.2 Å thick, with its lowest 58% of atoms held and N outermost. In rev-vdW-DF2 it had the lowest surface energy of 12 endings with the film's own formula, of 4 low-index faces that aren't polar, each in its smallest cell. In rev-vdW-DF2's tests of this slab with Cl, CO and an adatom, a finer k-mesh than the energies' moved an energy of adsorption by up to 0.02 eV (0.7%), a wider cell (where the site was the same) by 0.006 eV (0.3%), and more held layers by 0.03 eV (1.1%), where the percentages are of those energies' mean size. Vibrations are taken on a rigid slab, so by the reduced mass the stretch of a bond to one of its N, other than H's, can be a quarter or more too low. The film is taken to be this form of the crystal, though it may grow in another, or be amorphous.", "method": "Plane-wave PAW DFT in our DFT code. rev-vdW-DF2 made the structures and vibrations, from starts that learned potentials proposed, and r²SCAN+rVV10, optB88-vdW and RPBE are single points on those structures. optB88-vdW is close kin to rev-vdW-DF2, so their agreement shows little, and RPBE has no dispersion, so it binds large fragments too weakly. A star marks what is adsorbed. Each fragment is alone in its cell on a clean face, where a film that grows is crowded and rough. Energies are electronic, with no zero-point energy unless they say so. The slab is Ta48N48, with its lowest 56 atoms held, in a cell of 1.12 nm² by 25 Å, with a dipole correction. Its k-mesh is 2×2 shifted for structures and 3×3 shifted for energies, which are extrapolated from a Gaussian smearing of 0.2 eV. Each energy had a search for lower electronic states. rev-vdW-DF2's also tested for a magnet, and the other methods have spin only where it found one. Wavenumbers are with the slab held still, so by the reduced mass the stretch of a bond to one of its atoms is too low, by up to about half where that atom is much the lighter. Reactants and products are each at their lowest found, and apart, from runs that aren't among those timed here. Atoms count as bonded within 1.22 times the sum of their covalent radii plus 0.1 Å, and hollows of different stacking aren't told apart.", "search": "The learned potential PET-MAD began 18 scans and 40 guesses with the bonds half made, and refined the lowest, which it also tried at 24 other places. Another learned potential climbed from 32 copies of the lowest tops. DFT tried 4 of the lowest paths, and a lower one may exist. Moves between sites and conformers are taken to be faster than the step. One calculator jumped between all these structures, which is the likely cause of any warning on its trajectory's energy.", "known_errors": ["Against 15 barriers of small molecules on Ru, Rh, Ir and NiAl, derived from measurements (three are those of functionals that match molecular beams, one of them RPBE), the mean absolute error was 0.41 eV (46% of the mean size) in rev-vdW-DF2, 0.50 (55%) in r²SCAN+rVV10, 0.35 (39%) in optB88-vdW and 0.16 (18%) in RPBE. On average rev-vdW-DF2 put the 7 from the gas 0.56 eV (77%) too low, the 5 splittings on the surface 0.29 eV (31%) too low and the 3 recombinations 0.28 eV (22%) too high. In rev-vdW-DF2, 29 differences between them of over 0.2 eV (0.87 on average) were 58% off, and 86% had the right sign. So rev-vdW-DF2 missed our pass mark (0.2 eV and 25%, with differences under 50% off and 85% right in sign). RPBE met it. Trends between faces are barely tested. No measured case had a halogen, a precursor or a large ligand, or was on Mo or a silicide.", "A random 162 steps were searched again on PET-MAD alone, about three times as hard and from another seed. In rev-vdW-DF2 its top was over 0.1 eV lower (about 14% of a typical barrier) in 24, and that much higher in 11. Only 10 of the lower ones were converged saddles that lead to the products, and those were at most 0.5 eV lower.", "As a test of the program alone, VASP made r²SCAN+rVV10 single points on the same structures for 1099 steps of smaller fragments without spin. Its barriers differed from our DFT code's by a mean 0.004 eV (0.6% of their mean size), and by at most 0.03."], "outcome": "The top is a saddle that was converged on DFT's forces, with a negative curvature along its mode. DFT relaxations from its two sides gave the structures before and after it. Those could stop at 0.05 eV/Å, so either may be a shelf and no true minimum.", "top_above_the_reactants_eV": {"rev-vdW-DF2": 1.58, "r²SCAN+rVV10": 1.64, "optB88-vdW": 1.62, "RPBE": 1.62, "range": "0.06 eV, 4% of their mean size (0.06 eV without RPBE)"}, "reaction_energy_eV": {"rev-vdW-DF2": -0.04, "r²SCAN+rVV10": -0.03, "optB88-vdW": -0.07, "RPBE": -0.02, "range": "0.05 eV, of values near zero (0.04 eV without RPBE)", "signs": "too near zero to tell"}, "rates": {"about": "By transition-state theory, at kT/h over the highest in free energy of the top and the two sides, with no tunnelling, diffusion or count of equivalent paths. Where two fragments meet, a constant is per site, and is to be multiplied by both coverages. The adsorbate's atoms vibrate harmonically on a rigid slab, with imaginary modes and those under 50 cm⁻¹ raised to that, which understates the entropy of what is loosely bound.", "°C": [200, 300, 400], "forward": {"rev-vdW-DF2_zero_point_change_to_the_top_eV": -0.15, "rev-vdW-DF2_prefactor_over_the_top_at_300_°C_per_s": "5.5e+12", "log10_rate_constant_per_s": {"rev-vdW-DF2": [-2.6, 0.1, 2.0], "r²SCAN+rVV10": [-3.1, -0.3, 1.6], "optB88-vdW": [-3.0, -0.2, 1.8], "RPBE": [-2.9, -0.2, 1.8], "range": [0.5, 0.4, 0.4], "range_without_RPBE": [0.5, 0.4, 0.4]}}, "backward": {"rev-vdW-DF2_zero_point_change_to_the_top_eV": -0.05, "rev-vdW-DF2_prefactor_over_the_top_at_300_°C_per_s": "8.0e+12", "log10_rate_constant_per_s": {"rev-vdW-DF2": [-3.9, -0.9, 1.2], "r²SCAN+rVV10": [-4.3, -1.3, 0.9], "optB88-vdW": [-4.6, -1.5, 0.7], "RPBE": [-4.0, -1.0, 1.1], "range": [0.7, 0.6, 0.5], "range_without_RPBE": [0.7, 0.6, 0.5]}}}, "in_rev-vdW-DF2": {"apart": {"NH*": "N to 3 Ta", "H*": "H to 2 Ta", "N*": "N to 3 Ta"}, "along_the_path": {"before": {"eV_against_the_top_on_the_structures_mesh": -1.6, "parting_N1–H2_Å": 1.03, "bonded": "N to 3 Ta"}, "top": {"eV_against_the_top_on_the_structures_mesh": 0.0, "parting_N1–H2_Å": 1.46, "bonded": "N to 2 Ta; H to 2 Ta"}, "after": {"eV_against_the_top_on_the_structures_mesh": -0.57, "parting_N1–H2_Å": 2.26, "bonded": "N to 2 Ta; H to 3 Ta"}}, "at_the_top": {"bonds_to_the_slab_Å": {"N1–Ta(s)": [1.91, 2.12], "H2–Ta(s)": [2.01, 2.17]}, "bader_charge_e": -1.4, "bader_charges_e": {"N1": -1.22, "H2": -0.18}, "work_function_eV": {"clean": 4.28, "with_it": 4.55}, "d_band_centre_of_the_bonded_atoms_when_clean_eV": 0.94, "largest_move_of_a_slab_atom_Å": 0.14, "wavenumbers_cm-1": "1283i 254 446 677 1006 1162", "structure_Å": "N1 0.00 0.00 0.55; H2 -0.67 -1.25 0.20; Ta(s) 0.82 -1.00 -1.13; Ta(s) -0.42 1.57 -0.46; Ta(s) -2.57 -1.03 -0.85"}}, "run_times": ["a search for a fragment's poses with the learned potential PET-MAD (98 atoms): 113 s on 16 vCPUs (Intel Xeon).", "a search for a step's saddles with the learned potential PET-MAD (98 atoms): 1,062 s on 16 vCPUs (Intel Xeon).", "rev-vdW-DF2 search for a saddle and its ends in our DFT code, with the learned potential PET-MAD choosing the steps, 2 runs (98 atoms): 942 to 1,342 s each on 16 vCPUs (AMD EPYC, Intel Xeon).", "rev-vdW-DF2 relaxation of a slab in our DFT code (96 atoms): 72 s on 16 vCPUs (AMD EPYC).", "rev-vdW-DF2 single point on a slab in our DFT code, with a search for lower electronic states, 3 runs (96 to 98 atoms): 51 to 1,028 s each on 16 vCPUs (Intel Xeon).", "r²SCAN+rVV10 single point on a slab in our DFT code, with a search for lower electronic states, 2 runs (96 to 98 atoms): 249 to 514 s each on 16 vCPUs (AMD EPYC, Intel Xeon).", "optB88-vdW single point on a slab in our DFT code, with a search for lower electronic states, 2 runs (96 to 98 atoms): 78 to 162 s each on 16 vCPUs (AMD EPYC).", "RPBE single point on a slab in our DFT code, with a search for lower electronic states, 2 runs (96 to 98 atoms): 97 to 153 s each on 16 vCPUs (AMD EPYC, Intel Xeon).", "searches for saddles and their ends with a learned potential, and not DFT (98 atoms): 12 s on one shared H100.", "rev-vdW-DF2 force constants of an adsorbate by finite differences in our DFT code (98 atoms): 301 s on 16 vCPUs (AMD EPYC)."]}